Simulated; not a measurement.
{"formula": "CsBi3Se5", "space_group": "Pnma", "property": "an insulator's band gap by Slater's half-occupation idea, a semilocal stand-in for GW", "method": {"name": "the DFT-1/2 method, starting from the crystal as relaxed in r²SCAN+rVV10", "program": "VASP 6.6.1; Quantum ESPRESSO 7.5 for the free atoms' tabulated potentials", "run_in": "PBEsol-1/2", "in_general": "Ferreira, Marques and Teles's method (2008) adds to PBEsol the change in an atom's potential on losing half an electron, cut off to give the widest gap. It is self-consistent, without spin–orbit coupling. Against Tran and Blaha's measured gaps (2017), ours average 0.3 eV too wide for 32 semiconductors (at worst 1.0), and too narrow for five wide-gap oxides (0.5), seven wide-gap halides (1.0), and copper(I) oxide and halides (0.9). Quantum ESPRESSO's atomic code gives that change in the potential, and VASP the levels. Our own scripts trim the change, add it to the PAW data, choose the shells and radii, and find the band edges.", "caveats": ["Its base functional and its rule for d shells were kept here partly because the alternatives overshot measured gaps further, and this crystal may have been among those compared."]}, "notes": ["In plain PBEsol, the valence top's projection on the atoms' orbitals is 75% Se p and 21% Bi s. Half an electron was taken from Se 4p."], "values": {"band_gap_in_PBEsol-1/2_in_eV": 1.85, "excess_of_the_least_direct_gap_over_the_band_gap_in_PBEsol-1/2_in_eV": 0.11}, "structure": {"cell": {"a": 22.584, "b": 4.148, "c": 12.421}, "sites": [["Cs", "4c", 0.2124, 0.25, 0.0108], ["Bi", "4c", 0.0252, 0.25, 0.1369], ["Bi", "4c", 0.1237, 0.25, 0.6968], ["Bi", "4c", 0.4254, 0.25, 0.9078], ["Se", "4c", 0.0623, 0.25, 0.9151], ["Se", "4c", 0.1558, 0.25, 0.4733], ["Se", "4c", 0.3004, 0.25, 0.2541], ["Se", "4c", 0.387, 0.25, 0.695], ["Se", "4c", 0.4805, 0.25, 0.1392]], "relaxed_in": "r²SCAN+rVV10", "starting_structure": "a measured one from the Crystallography Open Database"}, "notes_on_the_results": {"notes": ["Band gap in PBEsol-1/2, by VASP, on the structure that r²SCAN+rVV10 gave: 1.85 eV, indirect, from a point near k = (0, 0.08, 0) to the zone-boundary point k = (0, 0, 0.5). At their nearest, the two edges' k-points lie 0.28 Å⁻¹ apart. The least direct gap is 1.96 eV, at the zone-boundary point k = (0, 0, 0.5). Here k is in the reciprocal axes of the conventional cell.", "The radius was scanned on a coarser k-mesh, where plain PBEsol gives a gap of 0.92 eV. With Se 4p's potential cut off at 1.66, 1.94 and 2.27 Å, the gap is 1.72, 1.86 and 1.73 eV, so 1.95 Å was taken, at the peak of a curve through those.", "With the correction, the projection is 74% Se p and 21% Bi s at the valence top, and 67% Bi p and 18% Se s at the conduction bottom. The tin and lead chalcogenides that we tested have such a top too, and their gaps came out too wide by about 0.6 eV or more, partly for want of spin–orbit coupling.", "Band gap in r²SCAN+rVV10 itself, by our DFT code in the ground state: 1.25 eV, indirect, from a point near k = (0, 0.17, 0.24) to the zone-boundary point k = (0, 0, 0.5)."], "on_the_method": {"caveats": ["With the correction, the projection is 74% Se p and 21% Bi s at the valence top, and 67% Bi p and 18% Se s at the conduction bottom. The tin and lead chalcogenides that we tested have such a top too, and their gaps came out too wide by about 0.6 eV or more, partly for want of spin–orbit coupling."]}}, "run_times": {"this_calculation": ["VASP, PBEsol-1/2 ground state and band-edge search, with the coarser runs that choose the correction (36 atoms, 10 k-points): 68 min on 16 vCPUs (Intel Xeon)."]}}